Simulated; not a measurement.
{"formula": "GaUF6", "space_group": "Fm-3m", "property": "magnetic ground state among collinear orders", "method": {"name": "r²SCAN+U (U = 1 eV on uranium)", "program": "dft", "known_error": "On oxides and halides of Ce and uranium we have tested it on only two measured magnets, which are too few to give its error."}, "notes": ["The moments are spins alone, and a site's is that within a sphere whose radius is about 0.4 of its atom's shortest bond.", "The values with spin–orbit coupling rest on a further run, with no atom moved and the spins started along c. All the others leave it out. A small change in an actinide's spin doesn't show that the coupling matters little.", "The moments on uranium are the spins alone, without the orbital moment, which opposes the spin and is usually as large or larger. The real moments on uranium, and their order, may be quite different, or they may vanish.", "In our tests on UO₂, CeO₂ and CeF₃, the gap in r²SCAN+U was about 1 to 3 eV too narrow (against the measured gaps in Chen and Kaltsoyannis, J. Phys. Chem. C 126, 11426, 2022; Lukens et al., Chemical Science, 2023; and Itoh et al., Journal of Luminescence, 2009).", "With spin–orbit coupling a gap in r²SCAN+U is usually too narrow, so it needn't be nearer the real one than the gap without."], "caution": "Some of these results are doubtful; see the notes after them.", "structure": {"cell": {"a": 9.291}, "sites": [["Ga", "4a", 0, 0, 0], ["U", "4b", 0.5, 0.5, 0.5], ["F", "24e", 0.2756, 0, 0]], "relaxed_in": "r²SCAN+U (U = 1 eV on uranium)", "starting_structure": "a calculated one from the Alexandria database"}, "values": {"magnetic_order": "antiferromagnetic", "kind_of_order_is_decided_in_this_method": true, "net_moment_μB_per_formula_unit": 0.0, "site_moments_μB": {"U": [0.89, -0.89]}, "with_spin_orbit": {"sizes_of_spin_moments_μB": {"U": 0.83}}, "without_it_on_the_same_k_points": {"sizes_of_spin_moments_μB": {"U": 0.89}}, "list_of_orders": [{"order": "the ground state's order (spins opposed in half of the U–U pairs at 6.57 Å)", "energy_meV_per_magnetic_atom": -0.7}, {"order": "spins opposed in 2/3 of the U–U pairs at 6.57 Å", "energy_meV_per_magnetic_atom": -0.3}, {"order": "parallel spins", "energy_meV_per_magnetic_atom": 0}, {"order": "no moments", "energy_meV_per_magnetic_atom": 903}]}, "ground_state": {"method": "r²SCAN+U", "program": "dft", "energy_above_hull_meV_per_atom": 281}, "notes_on_the_results": {"notes": ["By their coarse meshes of k-points, the list's energies can be several meV off.", "The lowest orders that were compared lie within 1 meV per magnetic atom of each other, so in this method the crystal would order only below about 10 K, if at all, unless other pairs of spins couple more strongly.", "Spins are opposed in half of the U–U pairs at 6.57 Å and in all at 9.29 Å. The spins form alternating (111) layers, 5.4 Å apart. With its spins parallel, the net moment is 1.00 μB per formula unit, which counts the spin outside the spheres too.", "This is the lowest state found from four collinear starts. The list's distances and energies, per U, are from rougher runs with fewer k-points, on the structure relaxed from parallel spins. With the full k-points, and relaxed only where that promised a gain, this state lies 0.7 meV per U below parallel spins. Relaxing this order promised next to no gain, so its structure is the one to which the parallel start relaxed. In the list, the state at +903 is a metal.", "The electrons with a U may settle in several states, and this is the lowest that a search found in this cell."]}}